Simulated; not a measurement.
{"formula": "OsO2", "space_group": "P4_2/mnm", "property": "relaxed structure and ground state", "method": {"name": "r²SCAN0", "program": "dft", "in_general": "The crystal is relaxed with density functional theory in a plane-wave PAW code, using r²SCAN0, a hybrid of r²SCAN with a quarter of exact exchange, with spin. DFT starts from a learned potential's guess (PET-MAD or PET-OMat) where that lies near the starting structure, and from the starting structure too where the guess goes far. A few collinear magnetic orders are tried wherever a moment survives, and the relaxation keeps the starting symmetry unless such an order lowers it. All this is at 0 K, for perfectly ordered crystals, without zero-point energy, spin–orbit coupling, a Hubbard U or long-range dispersion forces. Here r²SCAN relaxes each crystal first and searches its magnetic orders. r²SCAN0 then relaxes it again on a coarser k-mesh, and its energy is corrected to the usual mesh by the change that r²SCAN shows between the two. In HSE06, where we tested it, that leaves an error of about 2 meV per atom in an insulator, and up to 20 in a metal. Where both functionals give a crystal no moments and a gap of over 0.15 eV, and r²SCAN shows that the coarser mesh displaces its structure, that is corrected in the same way."}, "caution": "Some of these results are doubtful; see the notes after them.", "structure": {"cell": {"a": 4.484, "c": 3.173}, "sites": [["Os", "2a", 0, 0, 0], ["O", "4f", 0.3068, 0.3068, 0]], "relaxed_in": "r²SCAN0", "starting_structure": "a measured one from the Crystallography Open Database", "before_relaxation": {"space_group": "P4_2/mnm", "cell": {"a": 4.5, "c": 3.184}, "sites": [["Os", "2a", 0, 0, 0], ["O", "4f", 0.3081, 0.3081, 0]]}}, "values": {"volume_Å3_per_atom": 10.63, "density_g_per_cm3": 11.57, "formation_energy_eV_per_atom": -1.092, "band_gap_eV": 1.83, "least_direct_gap_eV": 1.9, "magnetic_order": "antiferromagnetic", "net_spin_moment_μB_per_formula_unit": 0.0, "largest_atomic_spin_moment_μB": 0.94}, "measured": ["Measured at an unlisted temperature: a = 4.500 Å and c = 3.184 Å (Baur and Khan, Acta Crystallographica B, 1971; COD 9007542). The relaxed volume is 1.1% smaller. In the measured cell, the relaxed fractional coordinates put every atom within 0.01 Å of its measured place."], "notes_on_the_results": {"notes": ["Relaxed OsO₂: space group P4_2/mnm, 6 atoms in the primitive cell, 10.63 Å³ per atom, 11.57 g/cm³", "Neighbours: Os has 6 O (2 at 1.95 and 4 at 2.00 Å) [OsO₆ octahedron, angles 75 to 105°]. O has 3 Os (1 at 1.95 and 2 at 2.00 Å). The shortest Os–Os distance is 3.17 Å.", "Formation energy: −1.092 eV per atom, from hcp Os (space group P6_3/mmc) and O₂ molecules.", "Magnetism: antiferromagnetic, with no net moment. Spins are parallel out to 3.17 Å, and opposed in all of the Os–Os pairs at 3.55 Å and in none at 4.48 Å. The spins form alternating (100) layers, 2.2 Å apart. The moments within atomic spheres, whose radii are about 0.4 of each atom's shortest bond and so grow with it, are Os ±0.94 μB. r²SCAN's lowest order has no gap, and this order is the lowest with opposed spins that a search in r²SCAN with a U found. r²SCAN0 didn't give both parallel and opposed spins in states that can be compared, so no energy between orders is given.", "r²SCAN0 began from r²SCAN's result, and ran on a coarser k-mesh. r²SCAN makes this crystal a metal, unlike r²SCAN0, so it can't correct the energy for that mesh, which may leave it off by a few meV per atom.", "r²SCAN had relaxed the crystal to 10.62 Å³ per atom.", "Band gap (r²SCAN0): 1.83 eV, indirect, from a point near k = (0.49, 0.49, 0) to Γ. The least direct gap is 1.90 eV, at a point near k = (0.49, 0.49, 0). Here k is in the reciprocal axes of the conventional cell. On this structure r²SCAN has no gap."]}, "run_times": {"this_calculation": ["r²SCAN single point, 21 runs: from 3 s (6 atoms, 300 k-points, light settings) to 15 s (6 atoms, 1,408 k-points, spin-polarised) on 4 vCPUs (AMD EPYC), summing to 2.3 min.", "r²SCAN single point (12 atoms, 192 k-points, spin-polarised, light settings): 7 s on 16 vCPUs (AMD EPYC).", "r²SCAN relaxation (6 atoms, 588 k-points, 6 steps): 9 s on 4 vCPUs (AMD EPYC).", "r²SCAN relaxation, 2 runs (6 atoms, 588 k-points, spin-polarised, 2 steps): 4 to 7 s each on 16 vCPUs (AMD EPYC).", "r²SCAN+U single point, 20 runs: from 3 s (6 atoms, 300 k-points, light settings) to 9 s (6 atoms, 1,408 k-points, spin-polarised) on 4 vCPUs (AMD EPYC), summing to 1.8 min.", "r²SCAN+U single point, 2 runs (spin-polarised, light settings): 6 s (12 atoms, 192 k-points) and 16 s (24 atoms, 128 k-points) on 16 vCPUs.", "r²SCAN+U search for the lowest filling of the orbitals, 2 runs (6 atoms, 54 k-points, spin-polarised, light settings): 2 to 30 s each on 4 vCPUs (AMD EPYC).", "r²SCAN0 single point, 5 runs (6 atoms, 250 k-points): from 27 s to 3.5 min (spin-polarised) on 16 vCPUs (Intel Xeon), summing to 6.0 min.", "PBEsol+U single point, 10 runs (6 atoms, 54 k-points, spin-polarised): 3 to 4 s each on 4 vCPUs (AMD EPYC), summing to 31 s.", "PBEsol+U search for the lowest filling of the orbitals, 2 runs (6 atoms, 54 k-points, spin-polarised, light settings): 5 to 16 s each on 4 vCPUs (AMD EPYC).", "r²SCAN0 single point, 2 runs (6 atoms, 250 k-points, spin-polarised): 30 to 37 s each on 16 vCPUs (Intel Xeon).", "r²SCAN0 relaxation (6 atoms, 250 k-points, spin-polarised, 6 steps): 50 s on 16 vCPUs (AMD EPYC).", "r²SCAN0 relaxation (6 atoms, 250 k-points, spin-polarised, 4 steps): 2.1 min on 16 vCPUs (Intel Xeon).", "r²SCAN single point with band energies, 2 runs (6 atoms, 1,408 k-points, bands at 526 k-points, spin-polarised): 11 to 24 s each on 16 vCPUs.", "r²SCAN0 single point with band energies, 2 runs (6 atoms, 250 k-points, spin-polarised): 24 s (bands at 2 k-points) and 32 s (bands at 6 k-points) on 16 vCPUs (Intel Xeon).", "Together these used 3.7 vCPU-hours."]}}